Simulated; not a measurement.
{"formula": "Th2S3", "space_group": "Pnma", "property": "relaxed structure and ground state", "method": {"name": "vdW-DF3-opt2", "program": "VASP 6.6.1", "in_general": "The crystal is relaxed with density functional theory in VASP, a plane-wave PAW code, using vdW-DF3-opt2, a nonlocal van der Waals functional, with spin. DFT starts from a learned potential's guess (PET-MAD or PET-OMat) where that lies near the starting structure, and from the starting structure too where the guess goes far. A few collinear magnetic orders are tried wherever a moment survives, and the relaxation keeps the starting symmetry unless such an order lowers it. All this is at 0 K, for perfectly ordered crystals, without zero-point energy, spin–orbit coupling or a Hubbard U. VASP gives the energies, forces and stresses, and our own optimiser moves the atoms and the cell, with the stress corrected for the finite cutoff."}, "notes": ["Thorium has no stable isotope, so this crystal is radioactive."], "structure": {"cell": {"a": 10.846, "b": 3.918, "c": 10.794}, "sites": [["Th", "4c", 0.0161, 0.25, 0.1843], ["Th", "4c", 0.1962, 0.25, 0.5135], ["S", "4c", 0.125, 0.25, 0.9438], ["S", "4c", 0.2777, 0.25, 0.2061], ["S", "4c", 0.4481, 0.25, 0.8772]], "relaxed_in": "vdW-DF3-opt2", "starting_structure": "a calculated one from the Materials Project", "before_relaxation": {"space_group": "Pnma", "cell": {"a": 10.877, "b": 3.933, "c": 10.972}, "sites": [["Th", "4c", 0.0184, 0.25, 0.1841], ["Th", "4c", 0.1953, 0.25, 0.5145], ["S", "4c", 0.1241, 0.25, 0.9446], ["S", "4c", 0.2811, 0.25, 0.2023], ["S", "4c", 0.4469, 0.25, 0.8764]]}}, "values": {"volume_Å3_per_atom": 22.94, "density_g_per_cm3": 8.11, "formation_energy_eV_per_atom": -2.093, "band_gap_eV": 0.0, "magnetic_order": "none"}, "notes_on_the_results": {"notes": ["Relaxed Th₂S₃: space group Pnma, 20 atoms in the primitive cell, 22.94 Å³ per atom, 8.11 g/cm³", "Neighbours: Th1 has 7 S (3 at 2.84, 2 at 2.85 and 2 at 2.88 Å) and 2 Th at 3.92 Å. Th2 has 8 S (7 at 2.86 to 2.94 and 1 at 3.43 Å). S1 has 5 Th (2 at 2.84, 1 at 2.85 and 2 at 2.86 Å). S2 has 5 Th (4 at 2.84 to 2.87 and 1 at 3.43 Å). S3 has 5 Th (2 at 2.88, 2 at 2.91 and 1 at 2.94 Å).", "Formation energy: −2.093 eV per atom, from fcc Th (space group Fm-3m) and orthorhombic S₈ (space group Fddd).", "Magnetism: no moments. No lower state came from starting with parallel spins.", "Band gap (vdW-DF3-opt2): none, so it is a metal. The density of states at the Fermi level, averaged over about 0.1 eV, is 0.64 per eV per atom."]}, "run_times": {"this_calculation": ["VASP, vdW-DF3-opt2 single point, 4 runs (20 atoms): from 2.7 min (48 k-points, spin-polarised, light settings) to 11 min (12 k-points, spin-polarised, light settings) on 32 vCPUs, summing to 22 min.", "The learned potential PET-OMat, finite-difference Hessian to precondition DFT's relaxation (20 atoms): 12 s on 4 vCPUs (Intel Xeon).", "VASP, vdW-DF3-opt2 relaxation (20 atoms, 40 k-points, 5 steps): 8.2 min on 32 vCPUs (AMD EPYC).", "VASP, vdW-DF3-opt2 single point with band energies (20 atoms, 96 k-points, bands at 87 k-points): 7.3 min on 32 vCPUs (AMD EPYC).", "Together these used 20 vCPU-hours."]}}